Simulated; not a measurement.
{"formula": "Ti7WN8", "space_group": "Fm-3m", "property": "shifts of the vibrations at Γ with pressure", "method": {"name": "harmonic modes at Γ, from force constants by perturbation theory in r²SCAN, in cells with 2% less and more volume, with the shape and atoms relaxed", "program": "The DFT code, with our own scripts for the modes and their slopes", "known_error": "In our only test on a metal, Sb, the slope was nearly twice the measured one, while in 14 insulators without moments, half of 62 measured slopes, all under 10 cm⁻¹ per GPa, were met within 0.4."}, "notes": ["A Grüneisen parameter is −d ln ν/d ln V, and a slope is that times the frequency over the bulk modulus, both at zero pressure and 0 K.", "A line whose frequency is imaginary or zero is given no shift.", "In our tests, two codes' Grüneisen parameters differed by up to 0.15 for lines above 170 cm⁻¹, and mostly by up to 0.4 for those from 90 to 150, and none under 90 was compared. For a line near 90 cm⁻¹ that pressure softens fast, they were −5.9 and −4.4.", "A negative frequency is an imaginary one.", "The k-points can move a metal's low modes far: in our tests a denser mesh raised one by half in one metal, and made a large imaginary one real in another.", "The values leave out spin–orbit coupling."], "caution": "Some of these results are doubtful; see the notes after them.", "structure": {"cell": {"a": 8.484}, "sites": [["Ti", "4a", 0, 0, 0], ["Ti", "24d", 0, 0.25, 0.25], ["W", "4b", 0.5, 0.5, 0.5], ["N", "8c", 0.25, 0.25, 0.25], ["N", "24e", 0.247, 0, 0]], "relaxed_in": "r²SCAN", "starting_structure": "an ordered model of a disordered alloy, made by putting other elements into a structure from the Materials Project or the Crystallography Open Database and relaxing it with the learned potential PET-OMat"}, "values": {"highest_mode_slope_cm-1_per_GPa": 3.5, "highest_mode_gruneisen_parameter": 1.77, "least_gruneisen_parameter_of_modes_from_50_cm-1": 1.33, "modes": [{"frequency_cm-1": -18, "symmetry": "T1u", "allowed_in": "infrared", "gruneisen_parameter": null, "slope_cm-1_per_GPa": null, "kinetic_energy_and_motion": "W 59%, Ti 36%"}, {"frequency_cm-1": 127, "symmetry": "T2u", "allowed_in": "neither Raman nor infrared", "gruneisen_parameter": 5.7, "slope_cm-1_per_GPa": 2.4, "kinetic_energy_and_motion": "Ti 98%"}, {"frequency_cm-1": 167, "symmetry": "T1u", "allowed_in": "infrared", "gruneisen_parameter": 3.4, "slope_cm-1_per_GPa": 1.9, "kinetic_energy_and_motion": "Ti 94%"}, {"frequency_cm-1": 183, "symmetry": "Eu", "allowed_in": "neither Raman nor infrared", "gruneisen_parameter": 3.39, "slope_cm-1_per_GPa": 2.0, "kinetic_energy_and_motion": "Ti 100%"}, {"frequency_cm-1": 244, "symmetry": "T2u", "allowed_in": "neither Raman nor infrared", "gruneisen_parameter": 1.33, "slope_cm-1_per_GPa": 1.1, "kinetic_energy_and_motion": "Ti 93%"}, {"frequency_cm-1": 249, "symmetry": "T1u", "allowed_in": "infrared", "gruneisen_parameter": 1.76, "slope_cm-1_per_GPa": 1.4, "kinetic_energy_and_motion": "Ti 92%"}, {"frequency_cm-1": 250, "symmetry": "A2u", "allowed_in": "neither Raman nor infrared", "gruneisen_parameter": 2.07, "slope_cm-1_per_GPa": 1.7, "kinetic_energy_and_motion": "Ti 100%"}, {"frequency_cm-1": 292, "symmetry": "T1u", "allowed_in": "infrared", "gruneisen_parameter": 1.77, "slope_cm-1_per_GPa": 1.7, "kinetic_energy_and_motion": "Ti 98%"}, {"frequency_cm-1": 497, "symmetry": "T1u", "allowed_in": "infrared", "gruneisen_parameter": 2.25, "slope_cm-1_per_GPa": 3.6, "kinetic_energy_and_motion": "N 81%, Ti 18%; stretches Ti–N"}, {"frequency_cm-1": 526, "symmetry": "T2g", "allowed_in": "Raman", "gruneisen_parameter": 1.76, "slope_cm-1_per_GPa": 3.0, "kinetic_energy_and_motion": "N 100%; stretches Ti–N"}, {"frequency_cm-1": 527, "symmetry": "T2u", "allowed_in": "neither Raman nor infrared", "gruneisen_parameter": 1.97, "slope_cm-1_per_GPa": 3.4, "kinetic_energy_and_motion": "N 91%; stretches Ti–N"}, {"frequency_cm-1": 534, "symmetry": "T1u", "allowed_in": "infrared", "gruneisen_parameter": 1.95, "slope_cm-1_per_GPa": 3.4, "kinetic_energy_and_motion": "N 93%; stretches Ti–N"}, {"frequency_cm-1": 538, "symmetry": "T1g", "allowed_in": "neither Raman nor infrared", "gruneisen_parameter": 1.68, "slope_cm-1_per_GPa": 2.9, "kinetic_energy_and_motion": "N 100%; stretches Ti–N"}, {"frequency_cm-1": 556, "symmetry": "T1u", "allowed_in": "infrared", "gruneisen_parameter": 1.8, "slope_cm-1_per_GPa": 3.2, "kinetic_energy_and_motion": "N 96%; stretches Ti–N"}, {"frequency_cm-1": 581, "symmetry": "T2g", "allowed_in": "Raman", "gruneisen_parameter": 1.5, "slope_cm-1_per_GPa": 2.8, "kinetic_energy_and_motion": "N 100%; stretches Ti–N"}, {"frequency_cm-1": 582, "symmetry": "Eg", "allowed_in": "Raman", "gruneisen_parameter": 1.88, "slope_cm-1_per_GPa": 3.6, "kinetic_energy_and_motion": "N 100%; stretches W–N and Ti–N"}, {"frequency_cm-1": 606, "symmetry": "A1g", "allowed_in": "Raman", "gruneisen_parameter": 1.77, "slope_cm-1_per_GPa": 3.5, "kinetic_energy_and_motion": "N 100%; stretches W–N and Ti–N"}], "bulk_modulus_GPa": 307}, "ground_state": {"method": "r²SCAN", "program": "dft", "energy_above_hull_meV_per_atom": 53, "magnetic_order": "none"}, "notes_on_the_results": {"notes": ["In frozen waves, with the same functional and other k-points, the mode nearest to the one at 18i cm⁻¹ lies at 48i, so that frequency is doubtful.", "If it's really a metal, free electrons largely hide the infrared lines.", "The lowest frequency is too near zero to tell whether the crystal would distort, since for such a vibration a real one under 51 cm⁻¹ can't be told from an imaginary one.", "Its harmonic spectrum, by frozen waves, has a mode of 169i cm⁻¹ at L, so the crystal may distort at 0 K, and all of this is for the undistorted structure."]}, "run_times": {"this_property": ["r²SCAN relaxation in a fixed cell, 3 runs (16 atoms, 9×9×9 k-mesh, 3 steps): 7 to 12 s each on 16 vCPUs (AMD EPYC), summing to 30 s.", "r²SCAN DFPT Γ-point phonons with their ground state, 3 runs (16 atoms, 9×9×9 k-mesh): 15 to 25 min each on 16 vCPUs (AMD EPYC), summing to 62 min.", "Together these used 17 vCPU-hours."]}}